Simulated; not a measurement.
{"formula": "CmHPo", "space_group": "P-6m2", "property": "refractive index and optical absorption", "method": {"name": "r²SCAN by independent particles, moved to HSE06's gap, without excitons, local fields, phonons or spin–orbit coupling", "program": "dft", "known_error": "We have no test on magnets, and in our tests on 54 other crystals with direct gaps over 1.2 eV, it missed the refractive index measured below the gap by 3% on average."}, "notes": ["In a magnet one shift for all transitions is crude, and those within an ion's own shell, which colour many such crystals, are missing. r²SCAN misplaces the f levels of Cm, so the transitions from or to them are unreliable.", "The onsets share the error of HSE06's gap. We have no test on such magnets, and in our tests on four magnetic dioxides of actinides HSE06 missed the measured gap by 0.3 eV on average.", "The remaining notes are on the crystal's structure and ground state.", "Nearly all the compounds of Cm and Po from which the hull is built are copies of like elements' compounds, so a missing competing phase is likelier than usual.", "Without spin–orbit coupling, the gap in r²SCAN of a compound of Pb, Bi or Po can be far wider than the real one, as it is in PbTe and Bi₂Te₃.", "With spin–orbit coupling a gap in r²SCAN is usually too narrow, so it needn't be nearer the real one than the gap without.", "r²SCAN can choose the wrong magnetic order, or give one to a crystal that really has none."], "caution": "Some of these results are doubtful; see the notes after them.", "values": {"refractive_index_at_long_wavelengths": 3.18, "electronic_permittivity": 10.1, "refractive_index_at_589_nm": 3.68, "refractive_index_at_589_nm_by_polarisation": {"across c": 3.61, "along c": 3.83}, "birefringence_at_long_wavelengths": 0.204, "birefringence_at_589_nm": 0.231, "abbe_number": null, "onset_of_direct_absorption_at_1_per_μm_eV": 2.35, "onset_above_band_gap_eV": 0.27, "onset_of_direct_absorption_at_10_per_μm_eV": 2.56, "direct_absorption_at_589_nm_per_μm": 0, "efficiency_of_an_ideal_solar_cell_0.5_μm_thick_by_direct_absorption_percent": 13.4}, "structure": {"cell": {"a": 4.138, "c": 4.444}, "sites": [["Cm", "1a", 0, 0, 0], ["H", "1c", "1/3", "2/3", 0], ["Po", "1f", "2/3", "1/3", 0.5]], "relaxed_in": "r²SCAN", "starting_structure": "a guess, made by putting other elements into another crystal's structure, with its cell estimated from like compounds, by learned potentials and a fit to DFT's volumes"}, "ground_state": {"method": "r²SCAN", "program": "dft", "energy_above_hull_meV_per_atom": 0, "magnetic_order": "antiferromagnetic"}, "notes_on_the_results": {"notes": ["Every transition is moved up by 0.39 eV, which makes the least direct gap 2.29 eV, as in HSE06. The band gap in HSE06 is 2.07 eV, and without phonons nothing is absorbed between the two.", "The transition across r²SCAN's least direct gap is allowed: its Kane energy 2|p|²/m is 1.30 eV, as a mean over polarisations (1.5 across c and 1.0 along c). That is summed over the 3 transitions within about 0.03 eV of the lowest.", "The polarisations' onsets lie close together: their spread, from where one reaches 1 per μm to where all do, is 0.07 eV.", "Up to 9 eV, the mean ε₂, smoothed by 0.1 eV, has peaks of 15 at 3.9 eV and 16 at 4.5 eV.", "The mean index rises by 0.8800 from 656 to 486 nm, for an Abbe number of 3.1, which doesn't count, since the crystal absorbs at or near those wavelengths.", "Sunlight (AM1.5G) offers 13.0 mA/cm² above the band gap of 2.07 eV, of which a film 500 nm thick on a mirror, with no reflection at its front, absorbs 8.3 by direct transitions. With only the radiative loss of a perfect absorber with that gap, a film's efficiency would be 13.4%.", "The order of its spins splits polarisations that the given structure makes alike, so the spread of the onsets is unsure, and the birefringence may owe something to that order.", "Spin–orbit coupling, which is left out, narrows the band gap by an estimated 0.64 eV, and may move the onsets by as much. The absorption at 589 nm could then be much stronger. A solar cell's efficiency could be far from this one."]}, "run_times": {"this_property": ["HSE06 single point with band energies (12 atoms, 32 k-points, bands at 3 k-points, spin-polarised): 5.9 min on 16 vCPUs (Intel Xeon).", "PBEsol+U single point (12 atoms, 8 k-points, spin-polarised): 16 s on 4 vCPUs (Intel Xeon).", "HSE06 single point (12 atoms, 32 k-points, spin-polarised): 2.9 min on 16 vCPUs (Intel Xeon).", "r²SCAN single point with independent-particle optics, 2 runs (12 atoms, 360 k-points, spin-polarised): 3.0 min (1 k-point for the optics, 69 empty bands) and 37 min (98 empty bands, k·p interpolation between the k-points) on 16 vCPUs (Intel Xeon).", "Together these used 13 vCPU-hours."]}}